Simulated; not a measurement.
{"formula": "Ti2Se3S", "space_group": "P-3m1", "property": "relaxed structure and formation energy", "method": {"name": "r²SCAN+rVV10", "program": "dft", "known_error": "On layered crystals in our tests, it missed measured formation enthalpies by 0.08 eV per atom and volumes by 1.9% on average. Its competing phases and elements may have used any of our builds. Put on one zero, their energies agreed within 0.13 meV per atom in nine of ten, but about one magnetic run in fifty ended in another state."}, "notes": ["A learned potential took the relaxation's first steps, and DFT finished it. No distortion of lower symmetry was looked for, except any that an order of spins or orbitals brings, so the crystal may be unstable against one.", "The hull is built from a list of measured and predicted phases of these elements, in the same method. Most of those were relaxed by a learned potential and then loosely by DFT, which in a few left the potential's cell as it was.", "In our tests the cohesive energies of 22 transition metals missed by 0.4 eV per atom on average, and a compound carries its elements' errors in proportion.", "The states at the Fermi level are averaged over about 0.1 eV.", "A label such as Ti1 counts that element's sites, in the structure's order.", "The formation energy is relative to ω-Ti (lower in r²SCAN+rVV10 than its usual form), trigonal Se and orthorhombic S₈."], "structure": {"cell": {"a": 7.01, "c": 6.036}, "sites": [["Ti", "1a", 0, 0, 0], ["Ti", "3e", 0.5, 0, 0], ["Se", "6i", 0.1665, 0.8335, 0.2558], ["S", "2d", "1/3", "2/3", 0.777]], "relaxed_in": "r²SCAN+rVV10", "before_relaxation": {"source": "a calculated one from the Alexandria database", "space_group": "P-3m1", "cell": {"a": 7.003, "c": 6.61}, "sites": [["Ti", "1a", 0, 0, 0], ["Ti", "3e", 0.5, 0, 0], ["Se", "6i", 0.1663, 0.8337, 0.2384], ["S", "2d", "1/3", "2/3", 0.7949]]}}, "values": {"formation_energy_eV_per_atom": -1.355, "energy_above_hull_meV_per_atom": 4, "cohesive_energy_eV_per_atom": 4.86, "band_gap_eV": 0.0, "states_at_fermi_level_per_eV_per_atom": 0.14, "unenhanced_sommerfeld_coefficient_mJ_per_K2_per_mol_of_atoms": 0.33, "density_g_per_cm3": 4.72, "volume_Å3_per_atom": 21.4, "magnetic_order": "none", "dimensions_of_bonding": 2, "is_polar": false, "nearest_neighbours_Å": {"Ti–S": 2.43, "Ti–Se": 2.54}, "neighbours": {"Ti1": "6 Se at 2.54 Å [TiSe₆ octahedron, angles 87 to 93°]", "Ti2": "2 S at 2.43 Å and 4 Se at 2.55 Å [TiS₂Se₄ octahedron]", "Se": "3 Ti (1 at 2.54 and 2 at 2.55 Å)", "S": "3 Ti at 2.43 Å"}, "shortest_distances_of_other_pairs_Å": {"Ti–Ti": 3.5}, "lowest_mixture_of_other_formulas": [{"formula": "TiSe2", "space_group": "P-3m1", "share_of_atoms": 0.5, "formation_energy_eV_per_atom": -1.304, "structure_is_from": "the Materials Project"}, {"formula": "TiSeS", "space_group": "P3m1", "share_of_atoms": 0.5, "formation_energy_eV_per_atom": -1.413, "structure_is_from": "the Materials Project"}], "energy_above_that_mixture_meV_per_atom": 4}, "notes_on_the_results": {"notes": ["Through its 6 Se, Ti1 shares edges with 6 Ti. Through its 4 Se and 2 S, Ti2 shares edges with 6 Ti.", "The strongest bonds, judged by their lengths, form layers, and the shortest contact between those is Se–Se at 3.57 Å.", "Another structure of this formula, one from OQMD in space group Pm, lies 2 meV per atom below the crystal, which counts as a tie, and has nearly the same volume.", "No lower state came from starting with parallel spins.", "It has no gap, as the valence and conduction bands overlap, by at least 0.22 eV."]}, "run_times": {"relaxation_and_ground_state": ["The learned potential PET-MAD, first guess at the structure, which DFT may not use (12 atoms): 9 s on 4 vCPUs (Intel Xeon).", "r²SCAN+rVV10 single point, 2 runs (12 atoms): 11 s (150 k-points, light settings) and 17 s (48 k-points, spin-polarised) on 4 vCPUs (AMD EPYC).", "r²SCAN+rVV10 single point, 2 runs (12 atoms, 150 k-points, spin-polarised, light settings): 6 to 8 s each on 16 vCPUs (AMD EPYC).", "r²SCAN+rVV10 relaxation, 2 runs (12 atoms): 13 s (162 k-points, 7 steps) and 14 s (384 k-points, 5 steps) on 16 vCPUs (AMD EPYC).", "r²SCAN+rVV10 single point with band energies, 3 runs (12 atoms, 180 k-points): from 8 s (bands at 42 k-points) to 26 s (bands at 423 k-points) on 16 vCPUs (AMD EPYC), summing to 45 s.", "r²SCAN+rVV10 single point with band energies (12 atoms, 180 k-points, bands at 19 k-points): 16 s on 4 vCPUs (AMD EPYC).", "Together these used 26 vCPU-minutes."]}}